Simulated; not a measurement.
{"formula": "Np2O5", "space_group": "P2/c", "property": "electric field gradients and quadrupole couplings", "method": {"name": "r²SCAN+U (U = 1 eV on Np)", "program": "dft", "known_error": "In our tests on 74 crystals, none a known magnet or with a U, 83 quadrupole couplings lay typically 10% from the measured ones, but small ones can be far off, and in four salts with nearly degenerate d orbitals Fe's Mössbauer splittings were mostly 1.6 to 3 times too large."}, "notes": ["The gradients are for atoms at rest. Vzz is the tensor's principal value of largest size. A coupling is the size of eQVzz/h, for the isotope's tabulated quadrupole moment Q (Stone, IAEA, INDC(NDS)-0833, 2021). A site's number counts its element's sites in the structure's order.", "Spin–orbit coupling is left out, which can move the gradients at and beside Np. In our tests it moved some heavy elements' by next to nothing, and Bi's in Bi₂Se₃ by over half.", "The gradients are those of the magnetic state, whose order, uneven filling of the orbitals or slight distortion can give a site a gradient or an asymmetry that the structure's symmetry forbids. Where it makes a site's atoms differ, the largest is given. An NQR line leaves out the hyperfine field of that order, which would split it.", "The remaining notes are on the crystal's structure and ground state.", "The ground state's moments on neptunium are the spins alone, without the orbital moments that spin–orbit coupling brings. The real moments on neptunium, and their order, may be quite different, or they may vanish.", "With spin–orbit coupling a gap in r²SCAN+U is usually too narrow, so it needn't be nearer the real one than the gap without.", "r²SCAN+U can choose the wrong magnetic order, or give one to a crystal that really has none."], "caution": "Some of these results are doubtful; see the notes after them.", "values": {"sites": {"Np1": {"Vzz_1e21_V_per_m2": null}, "Np2": {"Vzz_1e21_V_per_m2": null}, "Np3": {"Vzz_1e21_V_per_m2": null}, "O1": {"Vzz_1e21_V_per_m2": 1.53, "asymmetry": 0.93, "Vzz_axis": "along a", "isotope": "17O", "quadrupole_coupling_size_MHz": 0.947, "highest_NQR_line_MHz": 0.253}, "O2": {"Vzz_1e21_V_per_m2": 1.5, "asymmetry": 0.84, "Vzz_axis": "at 19° to its shortest bond (to Np)", "isotope": "17O", "quadrupole_coupling_size_MHz": 0.931, "highest_NQR_line_MHz": 0.253}, "O3": {"Vzz_1e21_V_per_m2": 3.95, "asymmetry": 0.15, "Vzz_axis": "towards a neighbouring Np", "isotope": "17O", "quadrupole_coupling_size_MHz": 2.44, "highest_NQR_line_MHz": 0.729}, "O4": {"Vzz_1e21_V_per_m2": -2.89, "asymmetry": 0.69, "Vzz_axis": "at 89° to its shortest bond (to Np)", "isotope": "17O", "quadrupole_coupling_size_MHz": 1.79, "highest_NQR_line_MHz": 0.497}, "O5": {"Vzz_1e21_V_per_m2": -2.88, "asymmetry": 0.7, "Vzz_axis": "at 89° to its shortest bond (to Np)", "isotope": "17O", "quadrupole_coupling_size_MHz": 1.78, "highest_NQR_line_MHz": 0.495}, "O6": {"Vzz_1e21_V_per_m2": 3.94, "asymmetry": 0.13, "Vzz_axis": "towards a neighbouring Np", "isotope": "17O", "quadrupole_coupling_size_MHz": 2.44, "highest_NQR_line_MHz": 0.729}}}, "structure": {"cell": {"a": 8.179, "b": 6.624, "c": 9.361, "beta": 116.16}, "sites": [["Np", "2e", 0, 0.2086, 0.25], ["Np", "2f", 0.5, 0.2915, 0.25], ["Np", "4g", 0.2498, 0.2499, 0.7498], ["O", "2e", 0, 0.8502, 0.25], ["O", "2f", 0.5, 0.6505, 0.25], ["O", "4g", 0.1113, 0.2136, 0.4723], ["O", "4g", 0.2078, 0.4565, 0.2406], ["O", "4g", 0.2922, 0.0439, 0.259], ["O", "4g", 0.3832, 0.2861, 0.0277]], "relaxed_in": "r²SCAN+U (U = 1 eV on Np)", "starting_structure": "a measured one from the Crystallography Open Database"}, "ground_state": {"method": "r²SCAN+U", "program": "dft", "energy_above_hull_meV_per_atom": 0, "magnetic_order": "ferromagnetic", "kind_of_order_is_decided_in_this_method": false}, "notes_on_the_results": {"notes": ["In 10²¹ V/m², Vzz comes out as +24.6 (asymmetry 0.51) at Np1, +24.8 (asymmetry 0.51) at Np2 and −45.4 (asymmetry 0.26) at Np3. That isn't given as a value, since the f shell may be partly filled, and this calculation can't be relied on for which of its orbitals are filled.", "By Löwdin's projections, O3's p orbital along the axis of Vzz holds 1.45 electrons, and the two across it 1.60 each on average; O4's p orbital along the axis of Vzz holds 1.64 electrons, and the two across it 1.54 each on average; O6's p orbital along the axis of Vzz holds 1.45 electrons, and the two across it 1.60 each on average. These counts move charge from anions to cations, so they compare only between sites with like neighbours, and to about 0.03 electron. In our tests an imbalance of under 0.2 electron followed the gradient poorly.", "Where the asymmetry is near 1, Vzz's sign and axis say little.", "The remaining notes are on the crystal's structure and ground state.", "The crystal's structure is within 0.1 Å of space group C2/c.", "The magnetic order is undecided, since the lowest states are too close to rank with confidence.", "The electrons with a U may settle in several states, and this is the lowest that a search found in this cell."]}, "run_times": {"this_property": ["r²SCAN+U single point with electric field gradients (28 atoms, 120 k-points, spin-polarised): 2.3 min on 16 vCPUs (AMD EPYC).", "r²SCAN+U single point (28 atoms, 120 k-points, spin-polarised): 2.4 min on 16 vCPUs (AMD EPYC).", "Together these used 75 vCPU-minutes."]}}